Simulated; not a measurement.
{"material": "amorphous Si₈₄Zr₁₆ oxynitride with 29% N", "nominal_atomic_percent": {"N": 18.44, "O": 45.15, "Si": 30.58, "Zr": 5.83}, "how_its_cells_were_made": "The learned potential PET-MAD-S 1.6 cooled 6 melts of about 98 atoms (starting temperature 4000 to 4300 K) at 88 to 95 K/ps, with its pressure corrected to DFT's, to 45% of their starting temperature, and then to 300 K in a few ps. VASP, in r²SCAN+rVV10 without spin, then relaxed each glass's atoms and volume at 0 K. Springs kept the hot anions from pairing. So fast a quench leaves more disorder than a real glass has, and the composition may really crystallise or unmix.", "cell": "Number 4 of 6. One cell's values scatter about the glass's.", "atoms_in_the_cell": {"N": 18, "O": 45, "Si": 30, "Zr": 6}, "structure": {"method": "A learned potential's quench, last relaxed in r²SCAN+rVV10 by our DFT code.", "cubic_cell_side_angstrom": 10.943, "positions_angstrom": {"N": [[2.9, 8.15, 5.83], [8.58, 1.11, 2.25], [6.31, 0.46, 7.49], [2.44, 4.56, 5.21], [10.03, 7.88, 10.86], [3.34, 1.8, 4.65], [0.14, 3.59, 7.91], [10.51, 8.01, 8.12], [3.54, 1.12, 1.75], [4.79, 3.8, 6.07], [4.62, 3.62, 0.22], [7.75, 1.07, 5.2], [2.0, 6.28, 7.71], [9.67, 2.57, 10.12], [6.44, 5.35, 10.88], [3.73, 8.05, 8.75], [1.12, 3.3, 0.46], [10.71, 8.78, 5.04]], "O": [[3.64, 0.06, 6.88], [7.14, 5.26, 6.1], [5.34, 8.86, 6.89], [10.88, 0.2, 3.41], [8.01, 7.47, 7.08], [1.15, 1.45, 9.48], [3.75, 5.62, 9.69], [6.17, 10.78, 1.12], [4.28, 3.5, 3.22], [4.54, 1.29, 9.61], [4.7, 6.26, 6.88], [8.68, 4.0, 8.02], [0.11, 0.82, 0.88], [2.69, 3.33, 8.82], [1.92, 2.01, 6.83], [2.78, 6.76, 3.51], [8.64, 9.94, 6.9], [1.41, 10.85, 5.52], [8.47, 9.64, 1.0], [5.68, 7.97, 0.05], [8.0, 6.98, 1.34], [5.66, 6.33, 2.17], [4.32, 8.88, 3.29], [7.28, 3.85, 3.04], [7.24, 1.16, 9.9], [5.61, 4.45, 8.42], [1.41, 7.01, 10.13], [9.6, 3.27, 5.4], [10.42, 2.81, 2.59], [9.82, 5.63, 6.51], [5.6, 9.93, 9.42], [7.2, 10.05, 3.32], [8.85, 1.35, 7.82], [1.87, 9.29, 3.48], [1.34, 4.72, 2.74], [10.2, 5.52, 9.61], [8.16, 8.82, 9.27], [10.26, 7.6, 2.55], [8.75, 6.84, 4.57], [5.38, 10.57, 5.09], [5.76, 1.35, 3.33], [9.58, 10.79, 9.91], [3.57, 9.38, 0.12], [10.15, 5.29, 1.36], [0.46, 6.36, 4.65]], "Si": [[0.29, 4.08, 1.71], [5.9, 0.56, 9.17], [10.8, 7.08, 9.58], [9.87, 4.0, 9.15], [8.88, 8.62, 7.82], [4.65, 8.8, 10.0], [7.91, 0.48, 6.81], [2.7, 6.76, 9.2], [0.68, 10.02, 4.33], [6.48, 6.78, 0.81], [9.6, 6.87, 1.26], [8.39, 6.31, 6.06], [5.15, 10.46, 6.66], [5.75, 4.92, 6.84], [5.16, 4.76, 9.99], [1.4, 2.52, 8.25], [3.73, 3.5, 4.83], [4.1, 7.84, 7.03], [0.24, 2.04, 10.75], [8.8, 1.22, 9.44], [9.82, 3.99, 6.79], [7.61, 10.69, 1.86], [2.63, 0.88, 5.91], [10.26, 1.12, 2.25], [6.58, 0.26, 4.28], [9.11, 9.31, 10.51], [4.17, 1.78, 3.15], [10.19, 7.47, 4.13], [3.05, 8.28, 4.08], [1.8, 5.57, 4.02]], "Zr": [[3.29, 2.24, 10.86], [4.4, 10.13, 1.72], [3.07, 4.64, 7.26], [8.46, 2.59, 3.87], [5.78, 4.41, 1.85], [0.89, 7.52, 6.5]]}}, "density": {"method": "The volume that VASP's r²SCAN+rVV10 gave after the learned potential's quench.", "known_error": "It was 4% from the measured density (root mean square) in 45 oxide glasses and dense films.", "g_per_cm3": 2.99}, "thermal_conductivity": {"method": "Calculated by the harmonic theory of Allen and Feldman, in r²SCAN+rVV10 without spin, by our plane-wave PAW DFT code. That relaxed the cell's atoms again at its volume, to 0.003 eV/Å, and found its force constants by perturbation theory, at 500 eV and Γ. They were interpolated to 4×4×4 wavevectors, with the long-ranged forces of the Born charges. A mode's diffusivity sums its couplings to the others by the heat flux, and we gave that sum's delta function a Gaussian's standard deviation of 1.6 meV, which is four spacings of the lower half of the modes. The modes have Bose–Einstein statistics, and the structure is frozen at every temperature. Anharmonicity, the long free paths of sound waves, any electrons' heat and a film's interfaces are left out.", "known_error": "It usually reads low, and it failed its check on films. For about 55 bulk oxide glasses at room temperature, it gave a median 0.8 of the measured value, and 0.65 to 1.1 for eight in ten. About a quarter of those were measured as diffusivities, which we multiplied by our own heat capacities. For 19 oxide and nitride films the median was 0.8 too, but that range was 0.5 to 1.6, and it predicted the changes between one laboratory's films no better than assuming none. In–Zn and In–Ga–Zn oxides read 0.45 to 0.75, and no oxide of Hf or Zr could be checked. Other temperatures are nearly unchecked, and the cold values can be much lower still, as Si₃N₄'s was at 100 K.", "at_300_k_w_per_m_k": 0.884, "along_x_y_and_z_at_300_k_w_per_m_k": [0.769, 0.963, 0.921], "by_temperature_w_per_m_k": {"100 K": 0.412, "150 K": 0.589, "200 K": 0.717, "250 K": 0.812, "300 K": 0.884, "400 K": 0.984, "500 K": 1.05, "600 K": 1.09}}, "dielectric_response": {"method": "Perturbation theory in r²SCAN+rVV10 by our DFT code, on a shifted 2×2×2 mesh, with the ions' part from the harmonic modes at Γ. One soft mode can dominate that part in a cell.", "known_error": "These weren't themselves checked against measurements. In 356 oxide cells both constants were a median 2% above those of a method in VASP, whose static constant erred by about 25% against measured oxides. That one was 1.6 to 1.8 times too high for five of nine films with much La or Zr, and only 0.4 to 0.6 of the four highest measured constants, those of Nb₂O₅, SrTa₂O₆, LaLuO₃ and a bismuth borate.", "electronic_dielectric_constant": 3.06, "static_dielectric_constant": 7.71, "mean_born_charges_e": {"N": -2.27, "O": -1.87, "Si": 3.29, "Zr": 4.37}}, "run_times": ["r²SCAN+rVV10 relaxation, perturbation theory with a field and Allen–Feldman sums in our DFT code (99 atoms): 401 s on 16 vCPUs (AMD EPYC)."]}